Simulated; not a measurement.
{"formula": "Ca2Ir3CuSi4", "space_group": "P-4m2", "property": "orbital make-up of the electronic states", "method": {"name": "r²SCAN, with Löwdin's projections of the states", "program": "our DFT code", "known_error": "In our tests on 61 crystals, our DFT code and VASP agreed within 0.05 eV on a centre and 1 point on a share nine times in ten, but another choice of orbitals often changes a share by 10 to 60% of itself, and typically moves a centre by 0.1 eV, or by 0.3 for an early metal's d and 0.7 for a metal's p."}, "notes": ["Our DFT code projects the states on free atoms' orbitals, made orthogonal by Löwdin's method, and our own script averages over energy, so counts and shares are approximate.", "A shell's centre is the mean energy of the middle 80% of its filled states, over all its element's atoms, and its marks are the means around their 10% and 90% points. Its count includes its share of the bonds, so a formally empty shell has one too.", "Energies are from the Fermi level, and states are counted down to −12 eV, or −17 for Si 3p. A shell may have gaps between its marks, so its centre is a mean and needn't be a level. Weight in a distant band can pull a mark far out, and the centre too.", "Densities of states are of both spins, and are converged to about 5%, except beside narrow peaks and in dips. Those at the Fermi level are averaged over about 0.1 eV, so beside a steep edge they take in its tail.", "The rest of the states lies in shells that aren't named, such as most elements' outer s, or in no orbital, as between the atoms. Most metals' empty p shells aren't projected on, so their neighbours' counts and shares take in part of that weight.", "The empty d shell of Ca is projected on for the shares, and not for the counts.", "The d shell of Ca is wide enough to take in part of the neighbours' states, so its weight at the Fermi level can be too high.", "These states are calculated without spin–orbit coupling, which would split Ir 5d."], "structure": {"cell": {"a": 4.092, "c": 9.951}, "sites": [["Ca", "2g", 0, 0.5, 0.2508], ["Ir", "1a", 0, 0, 0], ["Ir", "2g", 0, 0.5, 0.6287], ["Cu", "1b", 0.5, 0.5, 0], ["Si", "1c", 0.5, 0.5, 0.5], ["Si", "1d", 0, 0, 0.5], ["Si", "2g", 0, 0.5, 0.8719]], "relaxed_in": "r²SCAN", "starting_structure": "a calculated one from the Alexandria database"}, "values": {"filled_shells": {"Ir 5d": {"electrons_per_atom": 8.3, "centre_eV": -3.43, "lower_mark_eV": -5.8, "upper_mark_eV": -1.4}, "Cu 3d": {"electrons_per_atom": 9.7, "centre_eV": -3.77, "lower_mark_eV": -4.9, "upper_mark_eV": -2.7}, "Si 3p": {"electrons_per_atom": 3.0, "centre_eV": -4.06, "lower_mark_eV": -7.0, "upper_mark_eV": -0.7}}, "states_at_the_fermi_level_per_eV_per_atom": 0.53, "mean_states_per_eV_per_atom_in_ranges_from_the_fermi_level": {"−1.5 to 0 eV": 0.44, "−0.3 to 0 eV": 0.51, "0 to 0.3 eV": 0.52, "0 to 1.5 eV": 0.41}, "shares_at_the_fermi_level_percent": {"Si 3p": 34, "Ir 5d": 31, "Ca 3d": 17, "Cu 3d": 3, "the rest": 15}, "states_at_the_fermi_level_per_eV_per_atom_of_its_element": {"Ca 3d": 0.45, "Ir 5d": 0.54, "Cu 3d": 0.14, "Si 3p": 0.45}}, "ground_state": {"method": "r²SCAN", "program": "our DFT code", "energy_above_hull_meV_per_atom": 87, "magnetic_order": "none"}, "notes_on_the_results": {"notes": ["Within 1.5 eV of the Fermi level the density of states, per eV and atom and averaged over about 0.1 eV, is highest (0.53) at −0.15 eV. Within 1.5 eV of the Fermi level it is lowest (0.27) at the upper end of that range."]}, "run_times": {"this_property": ["Our DFT code, r²SCAN single point with density of states, 2 runs (10 atoms, 324 k-points, 1,792-point k-mesh for the density of states): 23 to 26 s each on 16 vCPUs (AMD EPYC).", "Of these, the runs added for the analysis of the shells (methods run: r²SCAN) used 6.1 vCPU-minutes.", "Of these, the runs added for the analysis of the Fermi level (methods run: r²SCAN) used 6.9 vCPU-minutes.", "A calculation may also rest on runs that weren't added for it."]}}